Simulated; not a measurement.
{"formula": "TeO2", "space_group": "P-1", "property": "Seebeck coefficient against doping and temperature", "of": {"carriers": "electrons"}, "method": {"name": "Boltzmann equation at a constant relaxation time, on r²SCAN's bands with spin–orbit coupling and without rVV10", "program": "The DFT code and BoltzTraP2 26.3.1", "known_error": "In our only tests with gaps over 1 eV in r²SCAN, on three oxides and TiCoSb, whose gaps reach 2.2 eV, it fell short of all 14 measured coefficients, typically by a third."}, "notes": ["BoltzTraP2 interpolated the bands from 443 k-points that symmetry leaves distinct, and misses further points near the edges by about 1 meV.", "Each mass is that of one parabolic band with as many electrons and the same conductivity or Seebeck coefficient.", "The values without an axis are for grains of all orientations side by side. In so low a symmetry the axes are the conductivity's principal ones, which are found anew at each doping and temperature.", "While one sign of carrier conducts, the coefficient depends on how the relaxation time changes with energy, and not on its length. The second set of values has scattering in proportion to the density of states, which in doped crystals missed measurements by more, nearly always falling short, and sometimes had the wrong sign.", "Doping only moves the Fermi level in the static crystal's bands, which is crude at 10²¹ per cm³. Phonon drag and polarons are left out, and whether the crystal can be so doped or so heated isn't calculated.", "The remaining notes are on the crystal's structure and ground state.", "The gap in r²SCAN+rVV10 is typically 20 to 30% too narrow, by our tests."], "structure": {"cell": {"a": 5.586, "b": 6.968, "c": 7.85, "alpha": 107.04, "beta": 93.3, "gamma": 109.71}, "sites": [["Te", "2i", 0.034, 0.0363, 0.2492], ["Te", "2i", 0.2563, 0.6741, 0.9727], ["Te", "2i", 0.3824, 0.6327, 0.4132], ["O", "2i", 0.0251, 0.3487, 0.8869], ["O", "2i", 0.0905, 0.332, 0.2644], ["O", "2i", 0.2585, 0.0039, 0.0766], ["O", "2i", 0.2809, 0.0891, 0.4495], ["O", "2i", 0.382, 0.5144, 0.629], ["O", "2i", 0.4724, 0.6759, 0.1706]], "relaxed_in": "r²SCAN+rVV10", "starting_structure": "a calculated one from the Materials Project"}, "values": {"net_doping_per_cm3": [1e+18, 1e+19, 1e+20, 1e+21], "seebeck_coefficient_microvolt_per_K": {"300 K": [-544, -349, -175, -74], "600 K": [-670, -473, -282, -120], "900 K": [-728, -530, -334, -150]}, "seebeck_coefficient_with_scattering_by_density_of_states_microvolt_per_K": {"300 K": [-468, -273, -95, -7], "600 K": [-574, -376, -185, -50], "900 K": [-644, -446, -251, -90]}, "seebeck_coefficient_by_axis_microvolt_per_K": {"best conducting": {"300 K": [-544, -349, -175, -79], "600 K": [-673, -475, -285, -122], "900 K": [-728, -530, -334, -148]}, "second": {"300 K": [-548, -352, -178, -69], "600 K": [-670, -473, -281, -119], "900 K": [-729, -531, -335, -152]}, "third": {"300 K": [-538, -342, -167, -63], "600 K": [-660, -462, -272, -115], "900 K": [-724, -526, -331, -152]}}, "conductivity_over_relaxation_time_1e18_per_ohm_m_s": {"300 K": [0.035, 0.35, 3.3, 22], "600 K": [0.026, 0.25, 2.4, 19], "900 K": [0.02, 0.2, 1.9, 16]}, "conductivity_over_relaxation_time_by_axis_1e18_per_ohm_m_s": {"best conducting": {"300 K": [0.059, 0.58, 5.5, 38], "600 K": [0.043, 0.43, 4.2, 33], "900 K": [0.034, 0.33, 3.3, 27]}, "second": {"300 K": [0.028, 0.28, 2.7, 18], "600 K": [0.021, 0.21, 2.0, 15], "900 K": [0.016, 0.16, 1.6, 13]}, "third": {"300 K": [0.018, 0.18, 1.6, 9.4], "600 K": [0.012, 0.12, 1.1, 8.0], "900 K": [0.0089, 0.089, 0.86, 6.9]}}, "fermi_level_above_the_conduction_band_bottom_eV": {"300 K": [-0.1, -0.04, 0.04, 0.16], "600 K": [-0.27, -0.15, -0.02, 0.13], "900 K": [-0.47, -0.29, -0.11, 0.1]}, "conductivity_mass_in_electron_masses": {"300 K": [0.81, 0.81, 0.86, 1.3], "600 K": [1.1, 1.1, 1.2, 1.5], "900 K": [1.4, 1.4, 1.5, 1.8]}, "seebeck_mass_in_electron_masses": {"300 K": [1.5, 1.5, 1.7, 2.5], "600 K": [2.0, 2.0, 2.0, 2.3], "900 K": [2.0, 2.0, 2.1, 2.0]}, "highest_power_factor_over_relaxation_time_1e10_W_per_m_K2_s": {"300 K": 13, "600 K": 29, "900 K": 37}, "doping_at_that_power_factor_per_cm3": {"300 K": 5e+20, "600 K": 6e+20, "900 K": 7e+20}, "seebeck_coefficient_at_that_power_factor_microvolt_per_K": {"300 K": -98, "600 K": -157, "900 K": -179}, "with_a_coefficient_of_at_least_100_microvolt_per_K": {"highest_power_factor_over_relaxation_time_1e10_W_per_m_K2_s": {"300 K": 13}, "doping_at_that_power_factor_per_cm3": {"300 K": 5e+20}, "seebeck_coefficient_at_that_power_factor_microvolt_per_K": {"300 K": -101}}, "gap_of_these_bands_eV": 3.01}, "ground_state": {"method": "r²SCAN+rVV10", "program": "dft", "energy_above_hull_meV_per_atom": 31, "magnetic_order": "none"}, "notes_on_the_results": {"notes": ["The bands have a gap of 3.01 eV, against a gap of 3.05 eV without spin–orbit coupling.", "Within 0.3 eV of their bottom, the conduction bands have minima at a point near k = (0.11, 0.32, 0.04) (2 valleys), at a point near k = (0.06, −0.1, 0.23) (2 valleys, 0.10 eV higher), at the zone-boundary point k = (0.5, −0.5, 0.5) (one valley, 0.12 eV higher) and at the zone-boundary point k = (0, 0.5, 0) (one valley, 0.19 eV higher). Here k is in the reciprocal axes of the conventional cell. Valleys with a barrier of under 15 meV between them count as one.", "The highest power factor is sought among the dopings of 10¹⁷ to 10²¹ per cm³ that give the coefficient the carriers' own sign, and leave the Fermi level within 0.5 eV of the gap. At 300 K its coefficient is under 100 μV/K in size, so the carriers' own conduction of heat would leave a poor thermoelectric.", "The remaining notes are on the crystal's structure and ground state.", "The crystal lies 31 meV per atom above another structure of this formula, a measured one (COD 1530871) in space group P4_32_12, whose strongest bonds, judged by their lengths, form a three-dimensional network."]}, "run_times": {"this_property": ["r²SCAN single point (18 atoms, 48 k-points): 16 s on 4 vCPUs (AMD EPYC).", "r²SCAN single point (18 atoms, 140 k-points): 22 s on 16 vCPUs (Intel Xeon).", "r²SCAN single point with band energies, 3 runs (18 atoms, 48 k-points): from 8 s (bands at 45 k-points) to 14 s (bands at 156 k-points) on 16 vCPUs (AMD EPYC), summing to 34 s.", "r²SCAN+SOC single point with band energies, 4 runs (18 atoms, 48 k-points): from 37 s (bands at 71 k-points) to 70 s (bands at 153 k-points) on 16 vCPUs (AMD EPYC), summing to 3.7 min.", "BoltzTraP2, band interpolation and Boltzmann transport (18 atoms, 10 bands, 443 irreducible k-points): 7 s on 4 vCPUs (Intel Xeon).", "BoltzTraP2, band interpolation and search for valleys (18 atoms, 10 bands, 443 irreducible k-points): 4 s on 4 vCPUs (Intel Xeon).", "Together these used 76 vCPU-minutes."]}}